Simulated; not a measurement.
{"formula": "Mg2VSbO6", "space_group": "R3", "property": "magnetic ordering temperature, exchange couplings and magnons", "method": {"name": "r²SCAN fit to collinear orders' energies, with a classical Monte Carlo", "program": "The DFT code and UppASD 6.0.2", "known_error": "On insulators in our tests, it came within a quarter of the measured ordering temperature for 8 of 17, and was mostly too high."}, "notes": ["These values belong to the calculated collinear order, which may well not be the real one, and another order would have others.", "The couplings are from the energies of collinear orders, with the relaxed crystal held. 18 runs were made, in cells of up to 40 atoms. The k-meshes have 48 to 108 points.", "The model leaves out anisotropy, which can hold a collinear order against a small gain.", "The Curie–Weiss temperature is much rougher than an ordering temperature, and can have the wrong sign where couplings compete.", "A coupling's neighbours are the number of such pairs that an atom of its first site has, on average.", "With the same couplings, quantum spins S would have mean-field and Curie–Weiss temperatures (S + 1)/S times as large as these classical ones.", "The values leave out spin–orbit coupling.", "The remaining notes are on the crystal's structure and ground state.", "r²SCAN can choose the wrong magnetic order, or give one to a crystal that really has none."], "caution": "Some of these results are doubtful; see the notes after them.", "values": {"neel_temperature_K": null, "mean_field_temperature_K": null, "curie_weiss_temperature_K": -21, "model_keeps_the_order": false, "magnon_bandwidth_meV": null, "mean_spins_with_what_they_induce_μB": {"V": 2.0}, "chief_couplings": [{"pair": "V–V", "distance_Å": 5.14, "neighbours": 6, "spins": "67% opposed", "J_meV": -0.6}, {"pair": "V–V", "distance_Å": 5.47, "neighbours": 6, "spins": "67% opposed", "J_meV": -0.3}, {"pair": "V–V", "distance_Å": 7.51, "neighbours": 6, "spins": "parallel", "J_meV": -0.01}, {"pair": "V–V", "distance_Å": 8.91, "neighbours": 6, "spins": "67% opposed", "J_meV": 0.0}]}, "structure": {"cell": {"a": 5.144, "c": 13.796}, "sites": [["Mg", "3a", 0, 0, 0], ["Mg", "3a", 0, 0, 0.4993], ["V", "3a", 0, 0, 0.209], ["Sb", "3a", 0, 0, 0.7066], ["O", "9b", 0.0401, 0.3523, 0.7761], ["O", "9b", 0.0418, 0.6838, 0.278]], "relaxed_in": "r²SCAN", "starting_structure": "a calculated one from the Alexandria database"}, "ground_state": {"method": "r²SCAN", "program": "dft", "energy_above_hull_meV_per_atom": 85, "magnetic_order": "antiferromagnetic"}, "notes_on_the_results": {"notes": ["They are fitted to E = −Σ J e·e over pairs of unit vectors, so a positive J favours parallel spins. There are 6 couplings, out to 9.1 Å, which take in those of longer bonds. Of the couplings, 2 are too small to tell from none, and taken as none. The fit misses the energies by 0.00 meV per spin, where those energies span 3.7 meV per spin.", "All of one atom's couplings add up to: V +1.74 meV. In such a sum each counts as positive where it favours this order. In the model, parallel spins lie 3.6 meV per spin above this order, with the structure held.", "Cooled in UppASD, the model ends in a spiral or canted state, 0.09 meV per spin below this order. That gain is 9.2% of the cooled state's energy. In that state the V–V pairs at 5.14 Å that are parallel in this order have a mean cosine of −0.87, and the V–V pairs at 5.14 Å that are opposed in this order have a mean cosine of −0.26.", "In a classical Monte Carlo (UppASD) the cooled state orders at 2.4 K, against 7.4 K in mean field. Since that state isn't the collinear order that was calculated, neither of its temperatures is given as a value.", "The remaining notes are on the crystal's structure and ground state.", "Without a U, the gap in r²SCAN of a compound with moments on an open d shell can be several times too narrow."]}, "run_times": {"this_property": ["r²SCAN single point, 18 runs (spin-polarised): from 6 s (20 atoms, 108 k-points) to 58 s (40 atoms, 60 k-points) on 16 vCPUs (AMD EPYC), summing to 10 min.", "UppASD, classical Heisenberg Monte Carlo temperature scan with the model's ground state (2 spins and 24 couplings per cell, supercells of some thousands of spins): 17 s on 16 vCPUs (Intel Xeon).", "Together these used 2.8 vCPU-hours."]}}